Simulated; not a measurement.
{"formula": "C14H14AgN5O2", "space_group": "P2/c", "property": "spin–orbit splittings at the band edges", "method": {"name": "r²SCAN with spin–orbit coupling", "program": "dft", "known_error": "In our tests on 11 semiconductors with no atom heavier than tellurium, r²SCAN's split-off energies were typically 5% under the measured ones (in Carrier and Wei, arXiv:cond-mat/0403409), while its gaps are usually too narrow, and its spin splittings have had only one test against measurement (Sakano et al., arXiv:1205.3005)."}, "notes": ["The bands, and so the gap, were made self-consistent with spin–orbit coupling, with no atom moved.", "The crystal has an inversion, which with time reversal keeps every level twofold, so no band's spins are split.", "Coordinates of k are in the reciprocal axes of the conventional cell.", "The remaining notes are on the crystal's structure and ground state.", "r²SCAN+rVV10 puts Cu's and Ag's filled d levels too high, so such a compound's gap is typically 0.6 to 1.1 eV too narrow, and can close."], "structure": {"cell": {"a": 4.799, "b": 7.219, "c": 20.662, "beta": 101.38}, "sites": [["Ag", "2e", 0, 0.1889, 0.25], ["C", "4g", 0.1782, 0.2988, 0.9593], ["C", "4g", 0.1965, 0.0951, 0.9484], ["C", "4g", 0.3178, 0.0859, 0.6739], ["C", "4g", 0.3681, 0.0289, 0.9013], ["C", "4g", 0.3985, 0.16, 0.389], ["C", "4g", 0.4251, 0.2154, 0.1529], ["C", "4g", 0.4893, 0.1529, 0.6326], ["O", "4g", 0.011, 0.494, 0.8018], ["N", "2e", 0, 0.5985, 0.25], ["N", "4g", 0.0783, 0.0326, 0.478], ["N", "4g", 0.2816, 0.0952, 0.1835], ["H", "4g", 0.046, 0.3272, 0.9952], ["H", "4g", 0.0944, 0.3693, 0.9126], ["H", "4g", 0.2022, 0.1798, 0.6999], ["H", "4g", 0.2851, 0.2621, 0.4121], ["H", "4g", 0.3921, 0.3535, 0.9776], ["H", "4g", 0.3938, 0.3608, 0.1626], ["H", "4g", 0.4911, 0.3012, 0.8726]], "relaxed_in": "r²SCAN+rVV10", "starting_structure": "a measured one from the Crystallography Open Database"}, "values": {"r²SCAN_gap_without_the_coupling_eV": 1.44, "r²SCAN_gap_with_the_coupling_eV": 1.43, "valence_top_at": "near k = (0.44, 0.47, −0.33)", "conduction_bottom_at": "zone-boundary point k = (0, 0.5, 0)", "valence_spin_splitting_meV": 0, "valence_spin_splitting_coefficient_α_eV_Å": 0, "conduction_spin_splitting_meV": 0, "conduction_spin_splitting_coefficient_α_eV_Å": 0}, "ground_state": {"method": "r²SCAN+rVV10", "program": "dft", "energy_above_hull_meV_per_atom": 332, "magnetic_order": "none"}, "notes_on_the_results": {"notes": ["Without the coupling, neither edge is a threefold level that lies clear of the other bands, so no split-off energy is given."]}, "run_times": {"this_property": ["r²SCAN single point, 2 runs (72 atoms): 11 s (18 k-points) and 23 s (70 k-points) on 16 vCPUs (AMD EPYC).", "r²SCAN single point with band energies, 2 runs (72 atoms, 18 k-points): 19 s (bands at 38 k-points) and 21 s (bands at 58 k-points) on 16 vCPUs (AMD EPYC).", "r²SCAN+SOC single point with band energies (72 atoms, 18 k-points, with a search for the band edges over many further k-points): 29 s on 16 vCPUs (AMD EPYC).", "Together these used 27 vCPU-minutes."]}}